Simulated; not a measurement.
{"formula": "Ca2Pd9Bi", "space_group": "P4/mmm", "property": "orbital make-up of the electronic states", "method": {"name": "r²SCAN, with Löwdin's projections of the states", "program": "our DFT code", "known_error": "In our tests on 61 crystals, our DFT code and VASP agreed within 0.05 eV on a centre and 1 point on a share nine times in ten, but another choice of orbitals often changes a share by 10 to 60% of itself, and typically moves a centre by 0.1 eV, or by 0.3 for an early metal's d and 0.7 for a metal's p."}, "notes": ["Our DFT code projects the states on free atoms' orbitals, made orthogonal by Löwdin's method, and our own script averages over energy, so counts and shares are approximate.", "A shell's centre is the mean energy of the middle 80% of its filled states, over all its element's atoms, and its marks are the means around their 10% and 90% points. Its count includes its share of the bonds, so a formally empty shell has one too.", "Energies are from the Fermi level, and states are counted down to −12 eV, or −17 for Bi 6s and Bi 6p. A shell may have gaps between its marks, so its centre is a mean and needn't be a level. Weight in a distant band can pull a mark far out, and the centre too.", "Densities of states are of both spins, and are converged to about 5%, except beside narrow peaks and in dips. Those at the Fermi level are averaged over about 0.1 eV, so beside a steep edge they take in its tail.", "The rest of the states lies in shells that aren't named, such as most elements' outer s, or in no orbital, as between the atoms. Most metals' empty p shells aren't projected on, so their neighbours' counts and shares take in part of that weight.", "The empty d shell of Ca is projected on for the shares, and not for the counts.", "The d shell of Ca is wide enough to take in part of the neighbours' states, so its weight at the Fermi level can be too high.", "These states are calculated without spin–orbit coupling, which would split Bi 6p."], "values": {"filled_shells": {"Pd 4d": {"electrons_per_atom": 9.5, "centre_eV": -2.35, "lower_mark_eV": -3.9, "upper_mark_eV": -0.8}, "Bi 6s": {"electrons_per_atom": 1.8, "centre_eV": -11.12, "lower_mark_eV": -12.5, "upper_mark_eV": -1.8}, "Bi 6p": {"electrons_per_atom": 2.9, "centre_eV": -4.69, "lower_mark_eV": -5.9, "upper_mark_eV": -1.5}}, "states_at_the_fermi_level_per_eV_per_atom": 0.62, "mean_states_per_eV_per_atom_in_ranges_from_the_fermi_level": {"−1.5 to 0 eV": 1.35, "−0.3 to 0 eV": 0.85, "0 to 0.3 eV": 0.4, "0 to 1.5 eV": 0.32}, "shares_at_the_fermi_level_percent": {"Pd 4d": 65, "Bi 6p": 6, "Ca 3d": 6, "Bi 6s": 1, "the rest": 21}, "states_at_the_fermi_level_per_eV_per_atom_of_its_element": {"Ca 3d": 0.23, "Pd 4d": 0.54, "Bi 6s": 0.066, "Bi 6p": 0.47}}, "structure": {"cell": {"a": 4.095, "c": 12.261}, "sites": [["Ca", "2g", 0, 0, 0.335], ["Pd", "1c", 0.5, 0.5, 0], ["Pd", "2e", 0, 0.5, 0.5], ["Pd", "2h", 0.5, 0.5, 0.3302], ["Pd", "4i", 0, 0.5, 0.163], ["Bi", "1a", 0, 0, 0]], "relaxed_in": "r²SCAN", "starting_structure": "a calculated one from the Alexandria database"}, "ground_state": {"method": "r²SCAN", "program": "our DFT code", "energy_above_hull_meV_per_atom": 36, "magnetic_order": "none"}, "notes_on_the_results": {"notes": ["Within 1.5 eV of the Fermi level the density of states, per eV and atom and averaged over about 0.1 eV, is highest (2.62) at the lower end of that range. Within 1.5 eV of the Fermi level it is lowest (0.19) at +0.45 eV."]}, "run_times": {"this_property": ["Our DFT code, r²SCAN single point with density of states, 2 runs (12 atoms, 243 k-points, 1,536-point k-mesh for the density of states): 23 s each on 16 vCPUs (AMD EPYC).", "Of these, the runs added for the analysis of the shells (methods run: r²SCAN) used 6.1 vCPU-minutes.", "Of these, the runs added for the analysis of the Fermi level (methods run: r²SCAN) used 6.1 vCPU-minutes.", "A calculation may also rest on runs that weren't added for it."]}}